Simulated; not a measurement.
{"formula": "ScCoSn3", "space_group": "Cmmm", "property": "Bader charges", "method": {"name": "r²SCAN, with Bader's analysis of the density", "program": "our DFT code", "known_error": "In our tests on over 100 crystals, our DFT code's and VASP's mean charges of an element differed by 0.01 e in the median, and by about 0.3 e at most, in perchlorates, where our DFT code's match a calculation with all the electrons."}, "notes": ["Sites are numbered by element in the order of the structure's list, and are given only where an element's atoms differ by 0.05 e or more.", "A Bader charge is not an oxidation state: in a salt it's usually smaller, and in an alloy it also counts how the atoms share the space.", "Our own script averages the atoms' charges, and gives any maximum of the density on a bond between two like atoms of a non-metal or metalloid to those atoms.", "Electrons between the atoms, as in an electride, count as an atom's unless the density has a maximum there.", "The values leave out spin–orbit coupling.", "The remaining notes are on the crystal's structure and ground state.", "r²SCAN puts the magnetic metals Cr, Fe and Co too low in energy beside many of their compounds, so one that has been made can seem unstable, most of all where that element is among its competing phases. r²SCAN puts grey tin, the reference for Sn, about 0.1 eV per atom too far below white tin, the metal (against the real difference in Mehl et al., arXiv:2010.07168). So a metal's formation energy can be about 0.1 eV too high for each Sn atom, as our fit to measured intermetallics also finds, with a wide scatter. That changes its energy above the hull only where elemental Sn is a competing phase."], "values": {"mean_charges_e": {"Sc": 1.54, "Co": -0.75, "Sn": -0.26}, "charges_of_unlike_sites_e": {"Sn1": -0.01, "Sn2": -0.08, "Sn3": -0.69}, "mean_basin_volumes_Å3": {"Sc": 14.0, "Co": 16.7, "Sn": 26.6}}, "structure": {"cell": {"a": 4.353, "b": 23.763, "c": 4.279}, "sites": [["Sc", "4i", 0, 0.1626, 0], ["Co", "4j", 0, 0.387, 0.5], ["Sn", "4i", 0, 0.4396, 0], ["Sn", "4j", 0, 0.0613, 0.5], ["Sn", "4j", 0, 0.2872, 0.5]], "relaxed_in": "r²SCAN", "starting_structure": "a guess, made by putting other elements into a known structure and scaling its cell"}, "ground_state": {"method": "r²SCAN", "program": "our DFT code", "energy_above_hull_meV_per_atom": 142, "magnetic_order": "none"}, "run_times": {"this_property": ["Our DFT code, r²SCAN single point with Bader charges (10 atoms, 480 k-points): 51 s on 4 vCPUs (AMD EPYC)."]}}